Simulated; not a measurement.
{"formula": "Bi2MnTe4", "space_group": "R-3m", "property": "the optical frequencies, with the atoms that move in each", "method": {"name": "lattice dynamics at Γ, starting from the crystal as relaxed in BLYP", "program": "our DFT code", "run_in": "BLYP", "as_run": ["Our DFT code calculated the vibrations at Γ by perturbation theory in BLYP, for the relaxed crystal, in its magnetic order and averaged over that order's domains."], "in_general": "The harmonic frequencies at the zone centre of the primitive cell are calculated in the ground state's own method and magnetic order, for a metal or an insulator. They leave out the longitudinal shift, anharmonicity and the rest of the zone, so they can't show that a crystal is stable. Against 15 or more crystals' measurements, r²SCAN's and HSE06's highest frequency was typically 2 or 3% off, more if soft. Our DFT code gives the force constants, or VASP the forces on displaced atoms, from which our own scripts take them. The scripts impose the crystal's symmetry and the acoustic sum rule, and find the modes."}, "notes": ["Our DFT code calculated the vibrations at Γ by perturbation theory in BLYP, for the relaxed crystal, in its magnetic order and averaged over that order's domains."], "caution": "Some of these results are doubtful; see the notes after them.", "structure": {"cell": {"a": 4.464, "c": 59.834}, "sites": [["Bi", "6c", 0, 0, 0.3966], ["Mn", "3a", 0, 0, 0], ["Te", "6c", 0, 0, 0.0922], ["Te", "6c", 0, 0, 0.3073]], "relaxed_in": "BLYP", "starting_structure": "a measured one from the Crystallography Open Database"}, "values": {"lowest_optical_vibration_at_Γ_in_cm⁻¹": 21, "highest_vibration_at_Γ_without_the_longitudinal_shift_in_cm⁻¹": 136}, "notes_on_the_results": {"notes": ["Optical vibrations at Γ in cm⁻¹, each with the element that has the largest share of its kinetic energy: 21 (×2, 62% Bi), 36 (54% Bi), 40 (×2, 59% Te), 45 (×2, 80% Te), 70 (×2, 69% Mn), 78 (78% Te), 94 (×2, 82% Te), 101 (×2, 60% Te), 103 (99% Te), 126 (61% Mn), 135 (55% Te), 136 (41% Te). In a polar crystal these are the transverse frequencies.", "Each element's frequency in cm⁻¹, if one of its atoms moved in every primitive cell, all in step, with the other atoms held, as a root mean square over sites and directions: Bi 67, Mn 94 and Te 78. The root mean square of all the frequencies at Γ, with the three acoustic ones as zero, is 78 cm⁻¹."], "on_the_method": {"caveats": ["Its layers, chains or molecules are all but unbound in this functional, so its volume probably depends on where the relaxation stopped."]}}, "run_times": {"this_calculation": ["Our DFT code, BLYP DFPT Γ-point phonons with their ground state (14 atoms, 75 k-points, spin-polarised): 71 min on 16 vCPUs (AMD EPYC).", "Our DFT code, BLYP DFPT Γ-point phonons with their ground state (14 atoms, 320 k-points, spin-polarised): 4.3 h on 32 vCPUs (AMD EPYC).", "Together these used 157 vCPU-hours."]}}